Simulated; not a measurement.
{"formula": "(NH4)2NaVF6", "space_group": "C2/m", "property": "band gap", "method": {"name": "HSE06, without phonons or spin–orbit coupling", "program": "dft", "known_error": "In our tests on 44 magnetic insulators of 3d metals, HSE06 missed the measured gap, mostly an edge of absorption, by 0.7 eV on average, and was usually too wide."}, "notes": ["Excitations within a partly filled d shell can absorb light far below this gap.", "Coordinates of k are in the reciprocal axes of the conventional cell.", "The remaining notes are on the crystal's structure and ground state.", "r²SCAN+U can choose the wrong magnetic order, or give one to a crystal that really has none.", "With a U, an order of the d orbitals can distort a crystal far more than it really does."], "caution": "The crystal's structure or ground state is in some doubt; see the notes after the results.", "values": {"band_gap_eV": 3.61, "gap_type": "direct", "valence_top_at": "zone-boundary point k = (1, 0, 0)", "conduction_bottom_at": "zone-boundary point k = (1, 0, 0)", "least_direct_gap_eV": 3.61, "sizes_of_the_largest_moments_within_atomic_spheres_μB": {"V": 1.54}}, "structure": {"cell": {"a": 10.237, "b": 5.921, "c": 5.857, "beta": 123.2}, "sites": [["Na", "2a", 0, 0, 0], ["V", "2d", 0, 0.5, 0.5], ["N", "4i", 0.2529, 0, 0.7578], ["H", "4i", 0.1414, 0, 0.5912], ["H", "4i", 0.2541, 0, 0.9358], ["H", "8j", 0.191, 0.3604, 0.2495], ["F", "4i", 0.2665, 0, 0.2396], ["F", "8j", 0.0162, 0.268, 0.2862]], "relaxed_in": "r²SCAN+U (U = 1 eV on V)", "starting_structure": "a calculated one from the Materials Project"}, "ground_state": {"method": "r²SCAN+U", "program": "dft", "energy_above_hull_meV_per_atom": 0, "band_gap_eV": 1.78, "magnetic_order": "ferromagnetic", "kind_of_order_is_decided_in_this_method": false}, "notes_on_the_results": {"notes": ["Both edges belong to the majority spin.", "The conduction bands are as low at Γ, to within 0.01 eV.", "The remaining notes are on the crystal's structure and ground state.", "The crystal's relaxation moved far from the starting structure.", "The crystal's relaxation began in space group Fm-3m with 18 atoms in the primitive cell, and didn't keep that symmetry.", "The magnetic order is undecided, since the lowest states are too close to rank with confidence.", "The gap depends on the order: in r²SCAN+U and on the same k-points, another state, with opposed spins and no net moment, has a gap that is 0.06 eV wider."]}, "run_times": {"this_property": ["HSE06 single point with band energies (18 atoms, 48 k-points, bands at 2 k-points, spin-polarised): 61 s on 16 vCPUs (Intel Xeon)."]}}